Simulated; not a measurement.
{"material": "amorphous Ga₀.₈Si₀.₂O₁.₃₇N₀.₁₅ on GaN", "family": "amorphous insulators on GaN and silicon carbide", "design": {"channel": "GaN", "host": "Ga", "guest": "Si", "share": 0.2, "nitrogen": 0.1}, "what": "one periodic stack of amorphous Ga₀.₈Si₀.₂O₁.₃₇N₀.₁₅ and GaN(0001), with two interfaces", "formula": "Ga160H18N128O77Si10", "method": "Quenched from the melt with the learned potential PET-MAD, and partly relaxed in r²SCAN with the channel's inner planes held. The barriers use this stack's line-up, HSE06 edges for the channel, and dielectric-dependent PBE0 edges for the vibrating glass. The channel is two mirrored halves, whose backs are capped with hydrogen and face each other across a gap.", "check_against_measurements": {"summary": "Barriers for holes were compared with 18 photoemission values from three groups, mostly of simple oxides on GaN. A change of insulator within one group's values was 0.63 eV off, against 1.03 eV for predicting no change, but among the metal oxides alone it was hardly better than predicting no change. Barriers for electrons failed the same check (1.6 eV off, no better than no change), and oxynitrides, the interface's own dipole and the other properties are unchecked.", "properties": {"barrier for holes": {"bar": "missed, with an error in a change of 0.63 eV, where 0.5 was allowed and predicting no change gives 1.03", "least_change_taken_as_resolved": "0.65 eV"}}, "failed": {"barrier for electrons": "an error in a change of 1.63 eV, against a bar of 0.50 and 1.60 for predicting no change"}}, "known_limit": "Against 12 measured cases on GaN and SiC, ten of this method's conduction edges were within about 0.8 eV, as often high as low. MgO's was about 3 eV too low, and that of an oxide of Al and Ti 1.5 eV too high. So a change in the barrier for electrons between insulators was no better than predicting none.", "caveats": ["By our own rule, a cell is partly crystallised if its cations' strongest Bragg peak is over half a perfect crystal's. Glassy ones have 0.15 to 0.4 of it, and some lie between.", "The hybrid's gaps of these glasses can miss those of real films by about 2 eV either way. Silica's is 9.9 eV against a measured 8.9 (Afanas'ev and Stesmans, 2000), and MgO's barriers on GaN are 2.3 eV for holes and 0.1 for electrons, against a measured 1.2 and 2.8 (Supardan and colleagues, 2019)."], "against_photoemission": "This very pair wasn't compared. In the check's Ga₂O₃ on GaN, the insulator's conduction edge over the channel's valence edge is 0.38 eV below one group's measured value, and the barrier for holes is within 0.1 eV of one group's measured value. Nitrogen moves the valence edge, and this design may miss by another amount.", "quench_ps": 14.1, "partly_crystallised": false, "strongest_bragg_peak_of_the_cations": 0.272, "barriers_ev": {"electrons": 0.72, "holes": 1.236}, "r2scan_gap_at_one_k_point_ev": 1.279, "largest_force_left_ev_angstrom": 0.12, "structure_from_learned_potential": {"lattice_angstrom": [[9.567, 5.524, 0.0], [-9.567, 5.524, 0.0], [0.0, 0.0, 47.349]], "sites_fractional": [["Ga", 0.9979, 0.4978, 0.5918], ["Ga", 0.1659, 0.8316, 0.5932], ["Ga", 0.9992, 0.9961, 0.5901], ["Ga", 0.1646, 0.3294, 0.5898], ["Ga", 0.3278, 0.6621, 0.5916], ["Ga", 0.3338, 0.1605, 0.5928], ["Ga", 0.4941, 0.4937, 0.5918], ["Ga", 0.66, 0.8269, 0.5918], ["Ga", 0.4964, 0.9962, 0.5915], ["Ga", 0.6634, 0.3327, 0.5927], ["Ga", 0.833, 0.6653, 0.5928], ["Ga", 0.8302, 0.1672, 0.5908], ["N", 0.1638, 0.6645, 0.5788], ["N", 0.3306, 0.9954, 0.5782], ["N", 0.1685, 0.1637, 0.5784], ["N", 0.3314, 0.4979, 0.5784], ["N", 0.4955, 0.8281, 0.5785], ["N", 0.4974, 0.3302, 0.5789], ["N", 0.6628, 0.661, 0.5795], ["N", 0.8283, 0.9964, 0.5794], ["N", 0.6631, 0.1657, 0.5791], ["N", 0.8307, 0.4982, 0.5791], ["N", 0.9989, 0.8298, 0.5785], ["N", 0.9989, 0.3322, 0.5777], ["Ga", 0.1663, 0.6669, 0.5377], ["Ga", 0.3325, 0.9992, 0.5375], ["Ga", 0.1678, 0.1662, 0.5373], ["Ga", 0.3336, 0.5003, 0.5372], ["Ga", 0.4993, 0.8326, 0.5375], ["Ga", 0.4997, 0.3326, 0.5377], ["Ga", 0.6665, 0.6658, 0.5379], ["Ga", 0.8325, 0.9995, 0.5376], ["Ga", 0.6659, 0.1668, 0.5377], ["Ga", 0.8329, 0.4999, 0.5379], ["Ga", 0.0003, 0.8323, 0.5376], ["Ga", 0.9999, 0.3338, 0.537], ["N", 0.0, 0.5, 0.5242], ["N", 0.1667, 0.8333, 0.5242], ["N", 0.0, 0.0, 0.5242], ["N", 0.1667, 0.3333, 0.5242], ["N", 0.3333, 0.6667, 0.5242], ["N", 0.3333, 0.1667, 0.5242], ["N", 0.5, 0.5, 0.5242], ["N", 0.6667, 0.8333, 0.5242], ["N", 0.5, 0.0, 0.5242], ["N", 0.6667, 0.3333, 0.5242], ["N", 0.8333, 0.6667, 0.5242], ["N", 0.8333, 0.1667, 0.5242], ["Ga", 0.0, 0.5, 0.4829], ["Ga", 0.1667, 0.8333, 0.4829], ["Ga", 0.0, 0.0, 0.4829], ["Ga", 0.1667, 0.3333, 0.4829], ["Ga", 0.3333, 0.6667, 0.4829], ["Ga", 0.3333, 0.1667, 0.4829], ["Ga", 0.5, 0.5, 0.4829], ["Ga", 0.6667, 0.8333, 0.4829], ["Ga", 0.5, 0.0, 0.4829], ["Ga", 0.6667, 0.3333, 0.4829], ["Ga", 0.8333, 0.6667, 0.4829], ["Ga", 0.8333, 0.1667, 0.4829], ["N", 0.1667, 0.6667, 0.4693], ["N", 0.3333, 1.0, 0.4693], ["N", 0.1667, 0.1667, 0.4693], ["N", 0.3333, 0.5, 0.4693], ["N", 0.5, 0.8333, 0.4693], ["N", 0.5, 0.3333, 0.4693], ["N", 0.6667, 0.6667, 0.4693], ["N", 0.8333, 1.0, 0.4693], ["N", 0.6667, 0.1667, 0.4693], ["N", 0.8333, 0.5, 0.4693], ["N", 0.0, 0.8333, 0.4693], ["N", 1.0, 0.3333, 0.4693], ["Ga", 0.1667, 0.6667, 0.428], ["Ga", 0.3333, 1.0, 0.428], ["Ga", 0.1667, 0.1667, 0.428], ["Ga", 0.3333, 0.5, 0.428], ["Ga", 0.5, 0.8333, 0.428], ["Ga", 0.5, 0.3333, 0.428], ["Ga", 0.6667, 0.6667, 0.428], ["Ga", 0.8333, 1.0, 0.428], ["Ga", 0.6667, 0.1667, 0.428], ["Ga", 0.8333, 0.5, 0.428], ["Ga", 0.0, 0.8333, 0.428], ["Ga", 1.0, 0.3333, 0.428], ["N", 0.0, 0.5, 0.4145], ["N", 0.1667, 0.8333, 0.4145], ["N", 0.0, 0.0, 0.4145], ["N", 0.1667, 0.3333, 0.4145], ["N", 0.3333, 0.6667, 0.4145], ["N", 0.3333, 0.1667, 0.4145], ["N", 0.5, 0.5, 0.4145], ["N", 0.6667, 0.8333, 0.4145], ["N", 0.5, 0.0, 0.4145], ["N", 0.6667, 0.3333, 0.4145], ["N", 0.8333, 0.6667, 0.4145], ["N", 0.8333, 0.1667, 0.4145], ["Ga", 0.0, 0.5, 0.3732], ["Ga", 0.1667, 0.8333, 0.3732], ["Ga", 0.0, 0.0, 0.3732], ["Ga", 0.1667, 0.3333, 0.3732], ["Ga", 0.3333, 0.6667, 0.3732], ["Ga", 0.3333, 0.1667, 0.3732], ["Ga", 0.5, 0.5, 0.3732], ["Ga", 0.6667, 0.8333, 0.3732], ["Ga", 0.5, 0.0, 0.3732], ["Ga", 0.6667, 0.3333, 0.3732], ["Ga", 0.8333, 0.6667, 0.3732], ["Ga", 0.8333, 0.1667, 0.3732], ["N", 0.1667, 0.6667, 0.3596], ["N", 0.3333, 1.0, 0.3596], ["N", 0.1667, 0.1667, 0.3596], ["N", 0.3333, 0.5, 0.3596], ["N", 0.5, 0.8333, 0.3596], ["N", 0.5, 0.3333, 0.3596], ["N", 0.6667, 0.6667, 0.3596], ["N", 0.8333, 1.0, 0.3596], ["N", 0.6667, 0.1667, 0.3596], ["N", 0.8333, 0.5, 0.3596], ["N", 0.0, 0.8333, 0.3596], ["N", 1.0, 0.3333, 0.3596], ["H", 0.3333, 1.0, 0.3381], ["H", 0.1667, 0.1667, 0.3381], ["H", 0.3333, 0.5, 0.3381], ["H", 0.5, 0.8333, 0.3381], ["H", 0.6667, 0.6667, 0.3381], ["H", 0.6667, 0.1667, 0.3381], ["H", 0.8333, 0.5, 0.3381], ["H", 0.0, 0.8333, 0.3381], ["H", 1.0, 0.3333, 0.3381], ["Ga", 0.0009, 0.4953, 0.9981], ["Ga", 0.1732, 0.8336, 0.9996], ["Ga", 0.0011, 0.9955, 0.9972], ["Ga", 0.169, 0.3294, 0.0001], ["Ga", 0.3344, 0.6644, 0.999], ["Ga", 0.335, 0.1658, 0.0016], ["Ga", 0.5016, 0.4995, 0.9998], ["Ga", 0.6676, 0.833, 0.0015], ["Ga", 0.5009, 0.9988, 0.0005], ["Ga", 0.6626, 0.3287, 0.0003], ["Ga", 0.8329, 0.6658, 0.9991], ["Ga", 0.8329, 0.1658, 0.0014], ["N", 0.1655, 0.6611, 0.0125], ["N", 0.3367, 0.0009, 0.0144], ["N", 0.1653, 0.162, 0.0133], ["N", 0.3342, 0.4974, 0.0134], ["N", 0.499, 0.8314, 0.0136], ["N", 0.5017, 0.3351, 0.0144], ["N", 0.6669, 0.6657, 0.0136], ["N", 0.836, 0.9991, 0.0133], ["N", 0.6663, 0.1657, 0.0148], ["N", 0.834, 0.4976, 0.0117], ["N", 0.0026, 0.8295, 0.0126], ["N", 0.0029, 0.3316, 0.0132], ["Ga", 0.1664, 0.6656, 0.0541], ["Ga", 0.3339, 0.0, 0.0551], ["Ga", 0.1658, 0.1656, 0.0545], ["Ga", 0.3337, 0.4998, 0.0545], ["Ga", 0.4994, 0.833, 0.0548], ["Ga", 0.5006, 0.334, 0.0551], ["Ga", 0.6666, 0.6661, 0.0548], ["Ga", 0.8346, 0.0001, 0.0546], ["Ga", 0.6664, 0.1666, 0.0553], ["Ga", 0.8339, 0.4999, 0.0539], ["Ga", 0.0007, 0.8332, 0.054], ["Ga", 0.0008, 0.3337, 0.0546], ["N", 0.0, 0.5, 0.0684], ["N", 0.1667, 0.8333, 0.0684], ["N", 0.0, 0.0, 0.0684], ["N", 0.1667, 0.3333, 0.0684], ["N", 0.3333, 0.6667, 0.0684], ["N", 0.3333, 0.1667, 0.0684], ["N", 0.5, 0.5, 0.0684], ["N", 0.6667, 0.8333, 0.0684], ["N", 0.5, 0.0, 0.0684], ["N", 0.6667, 0.3333, 0.0684], ["N", 0.8333, 0.6667, 0.0684], ["N", 0.8333, 0.1667, 0.0684], ["Ga", 0.0, 0.5, 0.1097], ["Ga", 0.1667, 0.8333, 0.1097], ["Ga", 0.0, 0.0, 0.1097], ["Ga", 0.1667, 0.3333, 0.1097], ["Ga", 0.3333, 0.6667, 0.1097], ["Ga", 0.3333, 0.1667, 0.1097], ["Ga", 0.5, 0.5, 0.1097], ["Ga", 0.6667, 0.8333, 0.1097], ["Ga", 0.5, 0.0, 0.1097], ["Ga", 0.6667, 0.3333, 0.1097], ["Ga", 0.8333, 0.6667, 0.1097], ["Ga", 0.8333, 0.1667, 0.1097], ["N", 0.1667, 0.6667, 0.1232], ["N", 0.3333, 1.0, 0.1232], ["N", 0.1667, 0.1667, 0.1232], ["N", 0.3333, 0.5, 0.1232], ["N", 0.5, 0.8333, 0.1232], ["N", 0.5, 0.3333, 0.1232], ["N", 0.6667, 0.6667, 0.1232], ["N", 0.8333, 1.0, 0.1232], ["N", 0.6667, 0.1667, 0.1232], ["N", 0.8333, 0.5, 0.1232], ["N", 0.0, 0.8333, 0.1232], ["N", 1.0, 0.3333, 0.1232], ["Ga", 0.1667, 0.6667, 0.1646], ["Ga", 0.3333, 1.0, 0.1646], ["Ga", 0.1667, 0.1667, 0.1646], ["Ga", 0.3333, 0.5, 0.1646], ["Ga", 0.5, 0.8333, 0.1646], ["Ga", 0.5, 0.3333, 0.1646], ["Ga", 0.6667, 0.6667, 0.1646], ["Ga", 0.8333, 1.0, 0.1646], ["Ga", 0.6667, 0.1667, 0.1646], ["Ga", 0.8333, 0.5, 0.1646], ["Ga", 0.0, 0.8333, 0.1646], ["Ga", 1.0, 0.3333, 0.1646], ["N", 0.0, 0.5, 0.1781], ["N", 0.1667, 0.8333, 0.1781], ["N", 0.0, 0.0, 0.1781], ["N", 0.1667, 0.3333, 0.1781], ["N", 0.3333, 0.6667, 0.1781], ["N", 0.3333, 0.1667, 0.1781], ["N", 0.5, 0.5, 0.1781], ["N", 0.6667, 0.8333, 0.1781], ["N", 0.5, 0.0, 0.1781], ["N", 0.6667, 0.3333, 0.1781], ["N", 0.8333, 0.6667, 0.1781], ["N", 0.8333, 0.1667, 0.1781], ["Ga", 0.0, 0.5, 0.2194], ["Ga", 0.1667, 0.8333, 0.2194], ["Ga", 0.0, 0.0, 0.2194], ["Ga", 0.1667, 0.3333, 0.2194], ["Ga", 0.3333, 0.6667, 0.2194], ["Ga", 0.3333, 0.1667, 0.2194], ["Ga", 0.5, 0.5, 0.2194], ["Ga", 0.6667, 0.8333, 0.2194], ["Ga", 0.5, 0.0, 0.2194], ["Ga", 0.6667, 0.3333, 0.2194], ["Ga", 0.8333, 0.6667, 0.2194], ["Ga", 0.8333, 0.1667, 0.2194], ["N", 0.1667, 0.6667, 0.2329], ["N", 0.3333, 1.0, 0.2329], ["N", 0.1667, 0.1667, 0.2329], ["N", 0.3333, 0.5, 0.2329], ["N", 0.5, 0.8333, 0.2329], ["N", 0.5, 0.3333, 0.2329], ["N", 0.6667, 0.6667, 0.2329], ["N", 0.8333, 1.0, 0.2329], ["N", 0.6667, 0.1667, 0.2329], ["N", 0.8333, 0.5, 0.2329], ["N", 0.0, 0.8333, 0.2329], ["N", 1.0, 0.3333, 0.2329], ["H", 0.3333, 1.0, 0.2545], ["H", 0.1667, 0.1667, 0.2545], ["H", 0.3333, 0.5, 0.2545], ["H", 0.5, 0.8333, 0.2545], ["H", 0.6667, 0.6667, 0.2545], ["H", 0.6667, 0.1667, 0.2545], ["H", 0.8333, 0.5, 0.2545], ["H", 0.0, 0.8333, 0.2545], ["H", 1.0, 0.3333, 0.2545], ["Ga", 0.9604, 0.83, 0.9393], ["Ga", 0.8409, 0.9705, 0.6941], ["O", 0.1041, 0.6369, 0.8395], ["O", 0.1472, 0.932, 0.6818], ["Si", 0.1145, 0.4093, 0.7685], ["Si", 0.3464, 0.6549, 0.9279], ["Ga", 0.0909, 0.388, 0.937], ["Ga", 0.3454, 0.3287, 0.9443], ["O", 0.3204, 0.2402, 0.6775], ["Ga", 0.4897, 0.3223, 0.6502], ["Ga", 0.9936, 0.1647, 0.6422], ["O", 0.9389, 0.2809, 0.9152], ["Ga", 0.0177, 0.7672, 0.7814], ["Ga", 0.1588, 0.6688, 0.6503], ["Si", 0.7958, 0.1847, 0.8964], ["O", 0.8281, 0.0941, 0.7217], ["O", 0.7974, 0.7659, 0.9134], ["O", 0.0065, 0.0108, 0.629], ["O", 0.1375, 0.9609, 0.7837], ["O", 0.3645, 0.1922, 0.9632], ["O", 0.9843, 0.7379, 0.7414], ["Ga", 0.6584, 0.1197, 0.69], ["Ga", 0.5405, 0.5171, 0.838], ["Ga", 0.342, 0.983, 0.653], ["Ga", 0.3067, 0.4782, 0.6473], ["O", 0.5673, 0.9833, 0.7308], ["O", 0.5472, 0.4095, 0.8109], ["O", 0.6185, 0.7878, 0.6307], ["Ga", 0.6765, 0.9975, 0.9469], ["O", 0.3421, 0.6746, 0.8138], ["Ga", 0.3315, 0.3256, 0.7537], ["O", 0.3594, 0.0291, 0.919], ["Ga", 0.8186, 0.7603, 0.741], ["N", 0.6472, 0.5554, 0.8753], ["O", 0.2823, 0.1529, 0.8397], ["N", 0.4655, 0.0704, 0.6865], ["O", 0.8128, 0.6779, 0.9603], ["O", 0.0038, 0.1422, 0.6795], ["Ga", 0.4901, 0.1491, 0.9433], ["O", 0.0928, 0.8216, 0.9186], ["Ga", 0.4292, 0.2016, 0.7031], ["O", 0.6683, 0.3489, 0.6323], ["O", 0.0691, 0.4407, 0.7386], ["O", 0.3715, 0.4428, 0.8572], ["O", 0.9693, 0.9558, 0.7261], ["Ga", 0.7138, 0.4179, 0.8816], ["Ga", 0.2622, 0.2382, 0.8747], ["O", 0.9311, 0.7141, 0.8203], ["O", 0.4455, 0.0919, 0.7923], ["Si", 0.6944, 0.9588, 0.7403], ["O", 0.0034, 0.9839, 0.9594], ["Ga", 0.7866, 0.2766, 0.84], ["N", 0.8258, 0.4526, 0.8491], ["Si", 0.2501, 0.8711, 0.9298], ["O", 0.2966, 0.6275, 0.6311], ["Ga", 0.8708, 0.113, 0.7984], ["O", 0.8397, 0.7739, 0.7795], ["O", 0.4963, 0.6615, 0.9155], ["Si", 0.9508, 0.621, 0.8458], ["O", 0.5783, 0.1835, 0.8395], ["O", 0.4106, 0.2195, 0.7404], ["O", 0.7992, 0.2913, 0.6832], ["O", 0.2283, 0.4465, 0.6832], ["O", 0.3772, 0.1519, 0.6307], ["Ga", 0.922, 0.0603, 0.8591], ["O", 0.6949, 0.8272, 0.7246], ["O", 0.9864, 0.4555, 0.9584], ["O", 0.8404, 0.6973, 0.6313], ["N", 0.3791, 0.3231, 0.9064], ["Ga", 0.3132, 0.0574, 0.7654], ["O", 0.5676, 0.6132, 0.6777], ["N", 0.9519, 0.0279, 0.8193], ["O", 0.5241, 0.7503, 0.7709], ["Ga", 0.8236, 0.8124, 0.8176], ["Si", 0.7978, 0.7198, 0.8808], ["O", 0.6032, 0.6924, 0.8197], ["Si", 0.5069, 0.7534, 0.8051], ["O", 0.2299, 0.5079, 0.9141], ["Ga", 0.098, 0.8804, 0.7182], ["O", 0.1698, 0.2342, 0.7299], ["Ga", 0.5756, 0.067, 0.8112], ["N", 0.1668, 0.8338, 0.6335], ["Ga", 0.3905, 0.8869, 0.7116], ["Ga", 0.709, 0.7141, 0.6528], ["O", 0.1846, 0.3252, 0.9603], ["Ga", 0.81, 0.3223, 0.943], ["Ga", 0.8332, 0.355, 0.6482], ["O", 0.2845, 0.4624, 0.7662], ["O", 0.3477, 0.647, 0.9615], ["Ga", 0.1459, 0.0909, 0.8108], ["O", 0.318, 0.7772, 0.9173], ["O", 0.8601, 0.8415, 0.6735], ["O", 0.455, 0.4569, 0.6314], ["O", 0.1593, 0.3194, 0.6292], ["O", 0.9908, 0.5022, 0.6311], ["O", 0.1578, 0.7237, 0.7862], ["O", 0.0928, 0.4701, 0.7978], ["Ga", 0.4168, 0.6231, 0.7452], ["O", 0.8532, 0.1973, 0.6297], ["O", 0.7268, 0.5994, 0.7207], ["Ga", 0.6474, 0.6767, 0.9436], ["O", 0.9288, 0.6938, 0.8742], ["O", 0.6645, 0.8363, 0.9615], ["O", 0.7696, 0.1987, 0.8034], ["O", 0.2756, 0.9356, 0.7338], ["O", 0.5093, 0.5012, 0.9597], ["O", 0.7812, 0.9925, 0.7692], ["Ga", 0.1828, 0.2636, 0.6921], ["Ga", 0.5286, 0.8618, 0.653], ["N", 0.7116, 0.2825, 0.9058], ["O", 0.4542, 0.49, 0.7272], ["Si", 0.1779, 0.6327, 0.81], ["O", 0.3644, 0.808, 0.6733], ["O", 0.0803, 0.6095, 0.6843], ["O", 0.2312, 0.8475, 0.9637], ["O", 0.7068, 0.0285, 0.9098], ["O", 0.6515, 0.3091, 0.9608], ["O", 0.8111, 0.8415, 0.8587], ["O", 0.286, 0.2161, 0.7856], ["O", 0.5265, 0.0136, 0.9613], ["O", 0.0229, 0.2364, 0.7735], ["O", 0.5853, 0.9133, 0.8152], ["Si", 0.5845, 0.5266, 0.704], ["Ga", 0.9873, 0.1185, 0.7423], ["O", 0.6843, 0.9766, 0.6752], ["Ga", 0.1612, 0.5482, 0.7081], ["N", 0.8287, 0.1638, 0.8623], ["Ga", 0.4591, 0.5046, 0.8928], ["Ga", 0.0196, 0.8676, 0.6514], ["O", 0.3293, 0.6923, 0.7236], ["O", 0.4876, 0.9727, 0.6299], ["Ga", 0.4529, 0.2276, 0.8196], ["O", 0.0785, 0.1279, 0.8791], ["O", 0.8141, 0.1658, 0.9627], ["O", 0.571, 0.3846, 0.6882]]}, "structure_after_r2scan": {"lattice_angstrom": [[9.567, 5.524, 0.0], [-9.567, 5.524, 0.0], [0.0, 0.0, 47.349]], "sites_fractional": [["Ga", 0.9976, 0.4989, 0.5926], ["Ga", 0.1659, 0.8337, 0.5938], ["Ga", 0.9994, 0.9977, 0.5907], ["Ga", 0.165, 0.3311, 0.5904], ["Ga", 0.3277, 0.6639, 0.5919], ["Ga", 0.3346, 0.1622, 0.5933], ["Ga", 0.4944, 0.4954, 0.5922], ["Ga", 0.66, 0.8286, 0.5923], ["Ga", 0.4972, 0.9981, 0.5919], ["Ga", 0.6633, 0.3344, 0.5934], ["Ga", 0.8332, 0.6673, 0.5935], ["Ga", 0.8306, 0.1689, 0.5913], ["N", 0.1631, 0.6658, 0.5791], ["N", 0.3312, 0.9971, 0.5785], ["N", 0.1689, 0.1653, 0.5787], ["N", 0.3316, 0.4995, 0.5787], ["N", 0.4957, 0.8297, 0.5788], ["N", 0.4978, 0.332, 0.5791], ["N", 0.6631, 0.6628, 0.5798], ["N", 0.8287, 0.998, 0.5797], ["N", 0.6637, 0.1677, 0.5793], ["N", 0.8308, 0.4999, 0.5795], ["N", 0.9989, 0.8315, 0.5787], ["N", 0.9993, 0.3338, 0.5781], ["Ga", 0.166, 0.6669, 0.5379], ["Ga", 0.3326, 0.9994, 0.5377], ["Ga", 0.1679, 0.1665, 0.5375], ["Ga", 0.3335, 0.5004, 0.5374], ["Ga", 0.4993, 0.8329, 0.5376], ["Ga", 0.4998, 0.3329, 0.5379], ["Ga", 0.6666, 0.666, 0.5381], ["Ga", 0.8325, 0.9997, 0.5378], ["Ga", 0.666, 0.1671, 0.5378], ["Ga", 0.833, 0.5002, 0.5381], ["Ga", 0.0002, 0.8326, 0.5378], ["Ga", 0.0, 0.3341, 0.5373], ["N", 0.0, 0.5, 0.5242], ["N", 0.1667, 0.8333, 0.5242], ["N", 0.0, 0.0, 0.5242], ["N", 0.1667, 0.3333, 0.5242], ["N", 0.3333, 0.6667, 0.5242], ["N", 0.3333, 0.1667, 0.5242], ["N", 0.5, 0.5, 0.5242], ["N", 0.6667, 0.8333, 0.5242], ["N", 0.5, 0.0, 0.5242], ["N", 0.6667, 0.3333, 0.5242], ["N", 0.8333, 0.6667, 0.5242], ["N", 0.8333, 0.1667, 0.5242], ["Ga", 0.0, 0.5, 0.4829], ["Ga", 0.1667, 0.8333, 0.4829], ["Ga", 0.0, 0.0, 0.4829], ["Ga", 0.1667, 0.3333, 0.4829], ["Ga", 0.3333, 0.6667, 0.4829], ["Ga", 0.3333, 0.1667, 0.4829], ["Ga", 0.5, 0.5, 0.4829], ["Ga", 0.6667, 0.8333, 0.4829], ["Ga", 0.5, 0.0, 0.4829], ["Ga", 0.6667, 0.3333, 0.4829], ["Ga", 0.8333, 0.6667, 0.4829], ["Ga", 0.8333, 0.1667, 0.4829], ["N", 0.1667, 0.6667, 0.4693], ["N", 0.3333, 1.0, 0.4693], ["N", 0.1667, 0.1667, 0.4693], ["N", 0.3333, 0.5, 0.4693], ["N", 0.5, 0.8333, 0.4693], ["N", 0.5, 0.3333, 0.4693], ["N", 0.6667, 0.6667, 0.4693], ["N", 0.8333, 1.0, 0.4693], ["N", 0.6667, 0.1667, 0.4693], ["N", 0.8333, 0.5, 0.4693], ["N", 0.0, 0.8333, 0.4693], ["N", 1.0, 0.3333, 0.4693], ["Ga", 0.1667, 0.6667, 0.428], ["Ga", 0.3333, 1.0, 0.428], ["Ga", 0.1667, 0.1667, 0.428], ["Ga", 0.3333, 0.5, 0.428], ["Ga", 0.5, 0.8333, 0.428], ["Ga", 0.5, 0.3333, 0.428], ["Ga", 0.6667, 0.6667, 0.428], ["Ga", 0.8333, 1.0, 0.428], ["Ga", 0.6667, 0.1667, 0.428], ["Ga", 0.8333, 0.5, 0.428], ["Ga", 0.0, 0.8333, 0.428], ["Ga", 1.0, 0.3333, 0.428], ["N", 0.0, 0.5, 0.4145], ["N", 0.1667, 0.8333, 0.4145], ["N", 0.0, 0.0, 0.4145], ["N", 0.1667, 0.3333, 0.4145], ["N", 0.3333, 0.6667, 0.4145], ["N", 0.3333, 0.1667, 0.4145], ["N", 0.5, 0.5, 0.4145], ["N", 0.6667, 0.8333, 0.4145], ["N", 0.5, 0.0, 0.4145], ["N", 0.6667, 0.3333, 0.4145], ["N", 0.8333, 0.6667, 0.4145], ["N", 0.8333, 0.1667, 0.4145], ["Ga", 0.0, 0.5, 0.3732], ["Ga", 0.1667, 0.8333, 0.3732], ["Ga", 0.0, 0.0, 0.3732], ["Ga", 0.1667, 0.3333, 0.3732], ["Ga", 0.3333, 0.6667, 0.3732], ["Ga", 0.3333, 0.1667, 0.3732], ["Ga", 0.5, 0.5, 0.3732], ["Ga", 0.6667, 0.8333, 0.3732], ["Ga", 0.5, 0.0, 0.3732], ["Ga", 0.6667, 0.3333, 0.3732], ["Ga", 0.8333, 0.6667, 0.3732], ["Ga", 0.8333, 0.1667, 0.3732], ["N", 0.1667, 0.6667, 0.3596], ["N", 0.3333, 1.0, 0.3596], ["N", 0.1667, 0.1667, 0.3596], ["N", 0.3333, 0.5, 0.3596], ["N", 0.5, 0.8333, 0.3596], ["N", 0.5, 0.3333, 0.3596], ["N", 0.6667, 0.6667, 0.3596], ["N", 0.8333, 1.0, 0.3596], ["N", 0.6667, 0.1667, 0.3596], ["N", 0.8333, 0.5, 0.3596], ["N", 0.0, 0.8333, 0.3596], ["N", 1.0, 0.3333, 0.3596], ["H", 0.3333, 1.0, 0.3381], ["H", 0.1667, 0.1667, 0.3381], ["H", 0.3333, 0.5, 0.3381], ["H", 0.5, 0.8333, 0.3381], ["H", 0.6667, 0.6667, 0.3381], ["H", 0.6667, 0.1667, 0.3381], ["H", 0.8333, 0.5, 0.3381], ["H", 0.0, 0.8333, 0.3381], ["H", 1.0, 0.3333, 0.3381], ["Ga", 0.0029, 0.4994, 0.9989], ["Ga", 0.1748, 0.8375, 0.9998], ["Ga", 0.0024, 0.999, 0.9978], ["Ga", 0.1701, 0.3328, 0.0001], ["Ga", 0.3356, 0.668, 0.9995], ["Ga", 0.3376, 0.1695, 0.0009], ["Ga", 0.5032, 0.5028, 0.9999], ["Ga", 0.6686, 0.8367, 0.0019], ["Ga", 0.5017, 0.0033, 0.0001], ["Ga", 0.6645, 0.3325, 0.0009], ["Ga", 0.8341, 0.6693, 0.9993], ["Ga", 0.8344, 0.1691, 0.0019], ["N", 0.1675, 0.6654, 0.0129], ["N", 0.3384, 0.005, 0.0143], ["N", 0.168, 0.1657, 0.0131], ["N", 0.3357, 0.5006, 0.0135], ["N", 0.5002, 0.8357, 0.0136], ["N", 0.503, 0.3386, 0.0145], ["N", 0.6681, 0.669, 0.0137], ["N", 0.8375, 0.0022, 0.0136], ["N", 0.6675, 0.1686, 0.015], ["N", 0.8359, 0.5016, 0.0121], ["N", 0.004, 0.8328, 0.0128], ["N", 0.0046, 0.335, 0.0135], ["Ga", 0.1666, 0.6663, 0.0542], ["Ga", 0.3343, 0.0009, 0.055], ["Ga", 0.1664, 0.1661, 0.0543], ["Ga", 0.3338, 0.5, 0.0545], ["Ga", 0.4995, 0.8338, 0.0547], ["Ga", 0.5004, 0.3342, 0.0551], ["Ga", 0.6667, 0.6664, 0.0548], ["Ga", 0.8347, 0.0005, 0.0547], ["Ga", 0.6661, 0.1666, 0.0553], ["Ga", 0.834, 0.5005, 0.0541], ["Ga", 0.0008, 0.8335, 0.054], ["Ga", 0.0011, 0.334, 0.0547], ["N", 0.0, 0.5, 0.0684], ["N", 0.1667, 0.8333, 0.0684], ["N", 0.0, 0.0, 0.0684], ["N", 0.1667, 0.3333, 0.0684], ["N", 0.3333, 0.6667, 0.0684], ["N", 0.3333, 0.1667, 0.0684], ["N", 0.5, 0.5, 0.0684], ["N", 0.6667, 0.8333, 0.0684], ["N", 0.5, 0.0, 0.0684], ["N", 0.6667, 0.3333, 0.0684], ["N", 0.8333, 0.6667, 0.0684], ["N", 0.8333, 0.1667, 0.0684], ["Ga", 0.0, 0.5, 0.1097], ["Ga", 0.1667, 0.8333, 0.1097], ["Ga", 0.0, 0.0, 0.1097], ["Ga", 0.1667, 0.3333, 0.1097], ["Ga", 0.3333, 0.6667, 0.1097], ["Ga", 0.3333, 0.1667, 0.1097], ["Ga", 0.5, 0.5, 0.1097], ["Ga", 0.6667, 0.8333, 0.1097], ["Ga", 0.5, 0.0, 0.1097], ["Ga", 0.6667, 0.3333, 0.1097], ["Ga", 0.8333, 0.6667, 0.1097], ["Ga", 0.8333, 0.1667, 0.1097], ["N", 0.1667, 0.6667, 0.1232], ["N", 0.3333, 1.0, 0.1232], ["N", 0.1667, 0.1667, 0.1232], ["N", 0.3333, 0.5, 0.1232], ["N", 0.5, 0.8333, 0.1232], ["N", 0.5, 0.3333, 0.1232], ["N", 0.6667, 0.6667, 0.1232], ["N", 0.8333, 1.0, 0.1232], ["N", 0.6667, 0.1667, 0.1232], ["N", 0.8333, 0.5, 0.1232], ["N", 0.0, 0.8333, 0.1232], ["N", 1.0, 0.3333, 0.1232], ["Ga", 0.1667, 0.6667, 0.1646], ["Ga", 0.3333, 1.0, 0.1646], ["Ga", 0.1667, 0.1667, 0.1646], ["Ga", 0.3333, 0.5, 0.1646], ["Ga", 0.5, 0.8333, 0.1646], ["Ga", 0.5, 0.3333, 0.1646], ["Ga", 0.6667, 0.6667, 0.1646], ["Ga", 0.8333, 1.0, 0.1646], ["Ga", 0.6667, 0.1667, 0.1646], ["Ga", 0.8333, 0.5, 0.1646], ["Ga", 0.0, 0.8333, 0.1646], ["Ga", 1.0, 0.3333, 0.1646], ["N", 0.0, 0.5, 0.1781], ["N", 0.1667, 0.8333, 0.1781], ["N", 0.0, 0.0, 0.1781], ["N", 0.1667, 0.3333, 0.1781], ["N", 0.3333, 0.6667, 0.1781], ["N", 0.3333, 0.1667, 0.1781], ["N", 0.5, 0.5, 0.1781], ["N", 0.6667, 0.8333, 0.1781], ["N", 0.5, 0.0, 0.1781], ["N", 0.6667, 0.3333, 0.1781], ["N", 0.8333, 0.6667, 0.1781], ["N", 0.8333, 0.1667, 0.1781], ["Ga", 0.0, 0.5, 0.2194], ["Ga", 0.1667, 0.8333, 0.2194], ["Ga", 0.0, 0.0, 0.2194], ["Ga", 0.1667, 0.3333, 0.2194], ["Ga", 0.3333, 0.6667, 0.2194], ["Ga", 0.3333, 0.1667, 0.2194], ["Ga", 0.5, 0.5, 0.2194], ["Ga", 0.6667, 0.8333, 0.2194], ["Ga", 0.5, 0.0, 0.2194], ["Ga", 0.6667, 0.3333, 0.2194], ["Ga", 0.8333, 0.6667, 0.2194], ["Ga", 0.8333, 0.1667, 0.2194], ["N", 0.1667, 0.6667, 0.2329], ["N", 0.3333, 1.0, 0.2329], ["N", 0.1667, 0.1667, 0.2329], ["N", 0.3333, 0.5, 0.2329], ["N", 0.5, 0.8333, 0.2329], ["N", 0.5, 0.3333, 0.2329], ["N", 0.6667, 0.6667, 0.2329], ["N", 0.8333, 1.0, 0.2329], ["N", 0.6667, 0.1667, 0.2329], ["N", 0.8333, 0.5, 0.2329], ["N", 0.0, 0.8333, 0.2329], ["N", 1.0, 0.3333, 0.2329], ["H", 0.3333, 1.0, 0.2545], ["H", 0.1667, 0.1667, 0.2545], ["H", 0.3333, 0.5, 0.2545], ["H", 0.5, 0.8333, 0.2545], ["H", 0.6667, 0.6667, 0.2545], ["H", 0.6667, 0.1667, 0.2545], ["H", 0.8333, 0.5, 0.2545], ["H", 0.0, 0.8333, 0.2545], ["H", 1.0, 0.3333, 0.2545], ["Ga", 0.9601, 0.8378, 0.9394], ["Ga", 0.8427, 0.9772, 0.6952], ["O", 0.1004, 0.6422, 0.8408], ["O", 0.1446, 0.9311, 0.683], ["Si", 0.1176, 0.4194, 0.7693], ["Si", 0.3456, 0.6634, 0.9283], ["Ga", 0.0923, 0.3954, 0.9371], ["Ga", 0.3479, 0.3354, 0.9443], ["O", 0.3222, 0.2454, 0.6777], ["Ga", 0.4889, 0.3264, 0.6508], ["Ga", 0.9947, 0.1675, 0.6427], ["O", 0.9338, 0.2945, 0.9159], ["Ga", 0.0181, 0.7752, 0.7835], ["Ga", 0.1571, 0.6716, 0.6505], ["Si", 0.7906, 0.1916, 0.8971], ["O", 0.8351, 0.1027, 0.7236], ["O", 0.7967, 0.777, 0.914], ["O", 0.0076, 0.0139, 0.6297], ["O", 0.1414, 0.9672, 0.7862], ["O", 0.3736, 0.2027, 0.9628], ["O", 0.9863, 0.7473, 0.7433], ["Ga", 0.6561, 0.1219, 0.692], ["Ga", 0.5395, 0.5283, 0.8388], ["Ga", 0.3444, 0.9865, 0.6535], ["Ga", 0.3089, 0.4847, 0.6475], ["O", 0.575, 0.9981, 0.7293], ["O", 0.5467, 0.4177, 0.8124], ["O", 0.6215, 0.7947, 0.6314], ["Ga", 0.6787, 0.004, 0.9474], ["O", 0.3387, 0.6775, 0.8161], ["Ga", 0.3376, 0.3382, 0.754], ["O", 0.3608, 0.0383, 0.919], ["Ga", 0.8212, 0.7687, 0.7424], ["N", 0.6452, 0.5658, 0.8764], ["O", 0.2815, 0.1661, 0.8402], ["N", 0.4645, 0.077, 0.6871], ["O", 0.8138, 0.685, 0.9606], ["O", 0.0056, 0.1494, 0.6802], ["Ga", 0.5024, 0.1638, 0.941], ["O", 0.0932, 0.829, 0.9193], ["Ga", 0.4325, 0.2105, 0.7038], ["O", 0.6675, 0.3506, 0.633], ["O", 0.0739, 0.4532, 0.7393], ["O", 0.3697, 0.4552, 0.8578], ["O", 0.975, 0.9669, 0.7274], ["Ga", 0.7057, 0.4232, 0.8832], ["Ga", 0.2612, 0.2519, 0.875], ["O", 0.9298, 0.7231, 0.8217], ["O", 0.4477, 0.1045, 0.7936], ["Si", 0.6981, 0.971, 0.7417], ["O", 0.0032, 0.9901, 0.9599], ["Ga", 0.7866, 0.2887, 0.841], ["N", 0.8243, 0.4619, 0.8518], ["Si", 0.2519, 0.8815, 0.9301], ["O", 0.296, 0.6317, 0.6314], ["Ga", 0.8724, 0.1261, 0.7989], ["O", 0.8405, 0.7866, 0.7806], ["O", 0.4964, 0.6719, 0.9165], ["Si", 0.9483, 0.6295, 0.8473], ["O", 0.5788, 0.1932, 0.8414], ["O", 0.4147, 0.23, 0.7409], ["O", 0.7969, 0.2933, 0.6843], ["O", 0.233, 0.4558, 0.6834], ["O", 0.3774, 0.1559, 0.6311], ["Ga", 0.9219, 0.0731, 0.8598], ["O", 0.698, 0.8373, 0.7267], ["O", 0.9906, 0.4628, 0.9594], ["O", 0.8409, 0.7016, 0.632], ["N", 0.3807, 0.3334, 0.9063], ["Ga", 0.3148, 0.0696, 0.7668], ["O", 0.5696, 0.6233, 0.6785], ["N", 0.9523, 0.0402, 0.82], ["O", 0.5166, 0.7634, 0.7724], ["Ga", 0.8237, 0.8253, 0.8186], ["Si", 0.796, 0.7301, 0.8813], ["O", 0.6022, 0.7029, 0.8204], ["Si", 0.5032, 0.7632, 0.8069], ["O", 0.2308, 0.516, 0.9142], ["Ga", 0.1, 0.8871, 0.7197], ["O", 0.1776, 0.2506, 0.7295], ["Ga", 0.577, 0.0777, 0.8126], ["N", 0.1673, 0.8376, 0.6341], ["Ga", 0.3903, 0.8961, 0.7121], ["Ga", 0.7113, 0.7207, 0.6535], ["O", 0.1856, 0.3309, 0.9602], ["Ga", 0.8141, 0.3299, 0.944], ["Ga", 0.8307, 0.3545, 0.649], ["O", 0.2876, 0.4729, 0.7672], ["O", 0.3431, 0.6523, 0.9619], ["Ga", 0.1452, 0.1006, 0.8115], ["O", 0.3181, 0.786, 0.9178], ["O", 0.8612, 0.8479, 0.6745], ["O", 0.4565, 0.462, 0.6319], ["O", 0.1604, 0.3235, 0.6299], ["O", 0.9892, 0.5032, 0.6319], ["O", 0.1561, 0.7285, 0.7877], ["O", 0.0927, 0.4753, 0.7989], ["Ga", 0.4196, 0.6346, 0.7464], ["O", 0.8536, 0.1994, 0.6303], ["O", 0.7315, 0.6111, 0.721], ["Ga", 0.6487, 0.6847, 0.9438], ["O", 0.9278, 0.7057, 0.8752], ["O", 0.6644, 0.8422, 0.9622], ["O", 0.7704, 0.2107, 0.8047], ["O", 0.2782, 0.9456, 0.7351], ["O", 0.5106, 0.5091, 0.9599], ["O", 0.7628, 0.0002, 0.7724], ["Ga", 0.1862, 0.2725, 0.6918], ["Ga", 0.5329, 0.8696, 0.6537], ["N", 0.6984, 0.2826, 0.9076], ["O", 0.4603, 0.5032, 0.7283], ["Si", 0.176, 0.6379, 0.8116], ["O", 0.3681, 0.8167, 0.6737], ["O", 0.083, 0.6159, 0.6849], ["O", 0.2337, 0.8587, 0.964], ["O", 0.7095, 0.0356, 0.9104], ["O", 0.6586, 0.3187, 0.9619], ["O", 0.8105, 0.8529, 0.8595], ["O", 0.2805, 0.2223, 0.7848], ["O", 0.5303, 0.0236, 0.961], ["O", 0.0238, 0.2453, 0.7735], ["O", 0.5748, 0.9194, 0.8186], ["Si", 0.588, 0.5371, 0.7047], ["Ga", 0.9993, 0.1342, 0.7421], ["O", 0.6875, 0.9832, 0.6761], ["Ga", 0.1667, 0.5574, 0.7086], ["N", 0.8277, 0.175, 0.8632], ["Ga", 0.4574, 0.5161, 0.8934], ["Ga", 0.0205, 0.8712, 0.6524], ["O", 0.3327, 0.7034, 0.7242], ["O", 0.4904, 0.9781, 0.6302], ["Ga", 0.4552, 0.2368, 0.8218], ["O", 0.0777, 0.1405, 0.8802], ["O", 0.8174, 0.1713, 0.9633], ["O", 0.5719, 0.3941, 0.6889]]}, "definitions": "The barrier for holes is the channel's valence edge less the insulator's, and that for electrons is the insulator's conduction edge less the channel's. By our own rule, the glass's valence edge passes over one filled level for every 20 anions, which in oxides usually puts it 0.2 to 0.7 eV under the highest, and with nitrogen can put it further. Its conduction edge passes over up to as many empty levels that are spread over fewer than ten atoms.", "run_times": ["r²SCAN and HSE06 on the channel's crystal (4 atoms): 11 s on 16 vCPUs (Intel Xeon).", "melt, quench and vibrations of the glass with PET-MAD, 6 runs (126 atoms): 2,310 to 6,948 s each on 4 vCPUs (AMD EPYC).", "r²SCAN relaxation of the glass in the DFT code, 6 runs (126 atoms): 260 to 411 s each on 16 vCPUs (Intel Xeon).", "levels of the glass in the DFT code, once with HSE06 and twice with dielectric-dependent PBE0, 6 runs (126 atoms): 639 to 1,216 s each on 16 vCPUs (Intel Xeon).", "melt and quench of the insulator on the channel with PET-MAD, 10 runs (303 atoms): 795 to 1,922 s each on 16 vCPUs (AMD EPYC, Intel Xeon).", "r²SCAN relaxation of the stack in the DFT code, 10 runs (393 atoms): 368 to 1,239 s each on 16 vCPUs (Intel Xeon)."]}